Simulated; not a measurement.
{"formula": "Cs3SbS4", "space_group": "Pnma", "property": "effective masses", "method": {"name": "r²SCAN+rVV10 without spin–orbit coupling or phonons, as the bare bands' conductivity masses, averaged over each edge's carriers at 300 K", "program": "The DFT code and BoltzTraP2 26.3.1", "known_error": "We have no test on bands as narrow as its holes', whose masses depend strongly on the functional, and whose real carriers often hop as small polarons, while in our tests the electrons' masses of 12 semiconductors were 8% off HSE06's."}, "notes": ["A carrier's mass is the harmonic mean over directions.", "The distance to the next band is the least at one k-point, among the states within 0.1 eV of the edge.", "A density-of-states mass gives the effective density of states at 300 K, and can lie under the conductivity mass where a band isn't parabolic.", "The remaining notes are on the crystal's structure and ground state.", "The gap in r²SCAN+rVV10 is typically 20 to 30% too narrow, by our tests."], "caution": "The crystal's structure or ground state is in some doubt; see the notes after the results.", "values": {"electron_mass_mₑ": 0.87, "electron_masses_by_direction_mₑ": {"along b": 0.57, "along c": 1.1, "along a": 1.2}, "electron_density_of_states_mass_mₑ": 0.8, "effective_density_of_conduction_states_at_300_K_per_cm3": 1.8e+19, "conduction_bottom_at": "Γ", "distance_to_the_next_conduction_band_eV": 0.19, "hole_mass_mₑ": 11, "hole_masses_by_direction_mₑ": {"along a": 7.2, "along b": 10, "along c": 27}, "hole_density_of_states_mass_mₑ": 7.3, "effective_density_of_valence_states_at_300_K_per_cm3": 4.9e+20, "valence_top_at": "Γ", "distance_to_the_next_valence_band_eV": 0.0}, "structure": {"cell": {"a": 9.886, "b": 11.59, "c": 9.983}, "sites": [["Cs", "4c", 0.1503, 0.25, 0.0889], ["Cs", "8d", 0.0461, 0.5403, 0.2973], ["Sb", "4c", 0.2253, 0.25, 0.5208], ["S", "4c", 0.0081, 0.25, 0.4247], ["S", "4c", 0.2026, 0.25, 0.7541], ["S", "8d", 0.1606, 0.5823, 0.9572]], "relaxed_in": "r²SCAN+rVV10", "starting_structure": "a measured one from the Crystallography Open Database"}, "ground_state": {"method": "r²SCAN+rVV10", "program": "dft", "energy_above_hull_meV_per_atom": 0, "magnetic_order": "none"}, "notes_on_the_results": {"notes": ["The remaining notes are on the crystal's structure and ground state.", "Learned potentials relaxed some other structures of this formula and put them higher, and DFT didn't calculate them, so one may still be lower."]}, "run_times": {"this_property": ["r²SCAN+rVV10 single point with band energies, 5 runs (32 atoms, 8 k-points): from 18 s (bands at 16 k-points) to 2.1 min (bands at 320 k-points) on 16 vCPUs (AMD EPYC), summing to 7.3 min.", "BoltzTraP2, band interpolation and Boltzmann transport (32 atoms, 22 bands, 252 irreducible k-points): 5 s on 4 vCPUs (AMD EPYC).", "Together these used 1.9 vCPU-hours."]}}